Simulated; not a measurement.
{"material": "amorphous TiO₂ on monolayer WS₂", "family": "amorphous insulators on monolayer channels", "design": {"channel": "WS2", "host": "Ti", "guest": null, "share": 0.1, "nitrogen": 0}, "what": "one periodic stack of amorphous TiO₂ and monolayer WS₂, with two interfaces", "formula": "Ti38W12H8O80S24", "method": "A stack is periodic, with one perfect trigonal prismatic sheet of 12 formula units between the two faces of a film of the insulator. The film was melted and quenched alone by the learned potential PET-MAD, with every mass set to 25 u, and four hydrogens on each face, which extra anions balance (two H₂O in an oxide). Restraints kept it within 21 Å, the anions apart, and each hydrogen on an anion near its face. That potential, with D3's dispersion, laid the sheet on the film and set the stack's height. Then r²SCAN+rVV10 relaxed its atoms for up to about eight steps at Γ, and r²SCAN at one other k-point lined up the sheet and the film's middle by the potentials at their atoms. The insulator's edges are medians over 6 cells of the glass alone, which PET-MAD quenched and r²SCAN relaxed. They are from PBE0 with 1/ε∞ of exact exchange, in one snapshot of PET-MAD's zero-point and 300 K vibrations. The sheet is cut from the 2H crystal, as r²SCAN+rVV10 relaxes that. Its edges are the free sheet's in HSE06, each moved as spin–orbit coupling moves r²SCAN's. The code is our DFT code, but for the crystal, the spin–orbit shifts and the glass's ε∞, which are VASP's.", "check_against_measurements": {"summary": "This method failed its check, against 20 barriers for holes by photoemission on MoS₂ and WS₂ of one or more layers. A change of insulator was 1.31 eV off (root mean square), where 0.5 was allowed and predicting no change gives 1.28. The values were 1.0 eV off, and the worst, one each of TiO₂ and ZnO, 2.5 eV. Three changes of channel on silica were 0.95 eV off, against 0.57. Six conduction edges by internal photoemission were from 0.4 eV too low to 1.4 eV too high. These figures are from before hydrogen was tethered to the anions in the melt. The channel's gap, which the barrier for electrons subtracts, is unchecked, as are the density, the permittivity and the bonds.", "properties": {}}, "caveats": ["The barriers rest on the dipoles of the film's faces, which the potential and the assumed amount of hydrogen set, and the standard errors leave that out. The potential feels no long-range field, and nothing keeps a film unpolarised. So a stack's barriers are for the film's middle, between faces whose own can differ by 2 eV. An insulator that is grown on a sheet may meet it quite differently, and its screening of the sheet's gap isn't included.", "A stack has a gap if r²SCAN gives it over 0.3 eV at its one k-point. The others are averaged in, and the mean is unsound if they are the majority.", "By our own rule, a cell is partly crystallised if its cations' strongest Bragg peak is over half a perfect crystal's. Glassy ones have 0.15 to 0.4 of it, and some lie between.", "The hybrid's gaps of these glasses can miss those of real films by about 2 eV either way. Silica's is 9.9 eV against a measured 8.9 (Afanas'ev and Stesmans, 2000).", "The quick quench leaves defects in some films, such as molecules of water, or silicon with under four anions."], "this_stack": {"electron_barrier_ev": -0.045, "hole_barrier_ev": 2.616, "r2scan_gap_at_one_k_point_ev": 1.429}, "mean_of_all_stacks": {"electron_barrier_ev": -0.002, "hole_barrier_ev": 2.573, "percent_with_a_gap": 100.0}, "partly_crystallised": false, "strongest_bragg_peak_of_the_cations": 0.286, "closest_pair_across_without_hydrogen": {"atoms": "S–O", "angstrom": 2.87}, "hydrogens_on_no_anion": 0, "oxygens_with_two_or_more_hydrogens": 3, "quench_ps": 13.8, "structure_from_learned_potential": {"lattice_angstrom": [[10.97, 0.0, 0.0], [-5.485, 9.5, 0.0], [0.0, 0.0, 24.652]], "sites_fractional": [["W", 0.1707, 0.6862, 0.0474], ["S", 0.8368, 0.352, 0.9842], ["S", 0.8372, 0.3531, 0.1111], ["W", 0.3377, 0.0202, 0.0475], ["S", 0.0042, 0.6865, 0.9842], ["S", 0.0045, 0.6866, 0.1108], ["W", 0.1703, 0.1863, 0.0476], ["S", 0.837, 0.8532, 0.9847], ["S", 0.8372, 0.8519, 0.1115], ["W", 0.3371, 0.519, 0.0474], ["S", 0.0027, 0.1852, 0.9846], ["S", 0.0045, 0.1871, 0.1115], ["W", 0.5036, 0.8526, 0.0481], ["S", 0.1706, 0.5196, 0.984], ["S", 0.1711, 0.5203, 0.1108], ["W", 0.5037, 0.3532, 0.0473], ["S", 0.1702, 0.0193, 0.984], ["S", 0.1709, 0.0196, 0.1108], ["W", 0.6705, 0.6858, 0.0479], ["S", 0.3366, 0.3522, 0.9839], ["S", 0.3372, 0.3528, 0.1109], ["W", 0.8375, 0.0192, 0.0488], ["S", 0.5043, 0.6868, 0.9845], ["S", 0.5032, 0.6859, 0.1111], ["W", 0.6707, 0.1866, 0.0479], ["S", 0.3378, 0.8539, 0.9847], ["S", 0.3367, 0.8531, 0.1108], ["W", 0.8373, 0.5193, 0.0476], ["S", 0.5042, 0.1863, 0.9843], ["S", 0.5041, 0.1878, 0.1102], ["W", 0.0034, 0.8526, 0.0476], ["S", 0.6711, 0.5199, 0.9841], ["S", 0.6705, 0.519, 0.1109], ["W", 0.0039, 0.3528, 0.0477], ["S", 0.6718, 0.0192, 0.9857], ["S", 0.6693, 0.0199, 0.1116], ["O", 0.5721, 0.9117, 0.2429], ["O", 0.6387, 0.6885, 0.6767], ["O", 0.5458, 0.0402, 0.8873], ["Ti", 0.9742, 0.1519, 0.7692], ["Ti", 0.6993, 0.0871, 0.7068], ["Ti", 0.8669, 0.3846, 0.6589], ["Ti", 0.8172, 0.3946, 0.3699], ["O", 0.8831, 0.5496, 0.6669], ["O", 0.4503, 0.4401, 0.6232], ["Ti", 0.4275, 0.3305, 0.556], ["O", 0.5563, 0.6745, 0.4364], ["O", 0.3589, 0.7043, 0.4969], ["O", 0.2097, 0.9034, 0.6577], ["Ti", 0.7812, 0.0399, 0.5345], ["O", 0.8411, 0.6629, 0.5078], ["Ti", 0.3611, 0.7349, 0.3659], ["O", 0.0709, 0.4648, 0.6814], ["O", 0.0055, 0.3504, 0.4701], ["O", 0.4487, 0.0469, 0.2144], ["O", 0.341, 0.0748, 0.3109], ["Ti", 0.1937, 0.0251, 0.4786], ["O", 0.6785, 0.5026, 0.732], ["Ti", 0.0637, 0.9359, 0.6932], ["Ti", 0.1577, 0.4482, 0.7479], ["O", 0.4047, 0.2429, 0.7127], ["O", 0.358, 0.5165, 0.708], ["O", 0.7849, 0.3064, 0.7272], ["Ti", 0.9688, 0.6962, 0.4479], ["O", 0.5422, 0.2751, 0.5234], ["O", 0.505, 0.8704, 0.4114], ["Ti", 0.3316, 0.7682, 0.7841], ["O", 0.6732, 0.7658, 0.5294], ["O", 0.2613, 0.2316, 0.5212], ["Ti", 0.263, 0.1384, 0.3586], ["O", 0.6675, 0.2915, 0.6331], ["O", 0.9578, 0.4258, 0.585], ["Ti", 0.2324, 0.996, 0.595], ["O", 0.8607, 0.5311, 0.8175], ["O", 0.8533, 0.1775, 0.6553], ["Ti", 0.3747, 0.8215, 0.6347], ["Ti", 0.6902, 0.0554, 0.389], ["Ti", 0.5627, 0.6255, 0.5992], ["O", 0.735, 0.6261, 0.6017], ["O", 0.3277, 0.8112, 0.3075], ["Ti", 0.7877, 0.6447, 0.6819], ["Ti", 0.9157, 0.9662, 0.4052], ["Ti", 0.508, 0.7293, 0.7062], ["O", 0.8268, 0.2379, 0.3879], ["O", 0.0456, 0.8385, 0.8527], ["O", 0.3381, 0.757, 0.7042], ["O", 0.1754, 0.0057, 0.7576], ["O", 0.8482, 0.7851, 0.4248], ["Ti", 0.4988, 0.1809, 0.6588], ["O", 0.4435, 0.0129, 0.6093], ["Ti", 0.6628, 0.6227, 0.478], ["Ti", 0.1348, 0.0205, 0.8291], ["O", 0.7633, 0.3877, 0.4595], ["Ti", 0.8755, 0.8031, 0.57], ["O", 0.121, 0.0625, 0.6312], ["O", 0.5641, 0.1088, 0.4548], ["O", 0.9193, 0.5875, 0.3902], ["O", 0.9986, 0.3241, 0.7841], ["O", 0.9203, 0.7708, 0.7376], ["Ti", 0.8852, 0.3831, 0.5086], ["Ti", 0.1427, 0.4955, 0.6067], ["O", 0.3663, 0.189, 0.6099], ["O", 0.2527, 0.5709, 0.7993], ["O", 0.2039, 0.634, 0.4055], ["O", 0.3436, 0.1489, 0.4275], ["Ti", 0.994, 0.1356, 0.631], ["O", 0.5932, 0.9163, 0.6741], ["O", 0.0126, 0.0866, 0.8298], ["O", 0.6236, 0.3117, 0.3689], ["Ti", 0.4042, 0.4768, 0.3977], ["O", 0.3795, 0.7628, 0.8686], ["O", 0.1984, 0.4533, 0.5415], ["O", 0.5248, 0.0934, 0.7169], ["Ti", 0.4418, 0.9939, 0.286], ["O", 0.2161, 0.6871, 0.6012], ["O", 0.5119, 0.7739, 0.7743], ["O", 0.5185, 0.5157, 0.5307], ["Ti", 0.1867, 0.5591, 0.473], ["Ti", 0.726, 0.3994, 0.7738], ["O", 0.0707, 0.9146, 0.5436], ["O", 0.0715, 0.0313, 0.3597], ["O", 0.2576, 0.4271, 0.4438], ["O", 0.3795, 0.9526, 0.7997], ["O", 0.7494, 0.1971, 0.5358], ["O", 0.7716, 0.998, 0.4631], ["O", 0.138, 0.7126, 0.7734], ["O", 0.1277, 0.8691, 0.4385], ["Ti", 0.5625, 0.2811, 0.4373], ["Ti", 0.5374, 0.8064, 0.4783], ["Ti", 0.406, 0.1259, 0.7784], ["O", 0.788, 0.9763, 0.3607], ["Ti", 0.9884, 0.7101, 0.7972], ["Ti", 0.5344, 0.0927, 0.5273], ["O", 0.4504, 0.7016, 0.6173], ["O", 0.575, 0.2588, 0.8072], ["O", 0.7769, 0.0601, 0.7641], ["Ti", 0.3127, 0.3443, 0.6843], ["O", 0.9691, 0.0429, 0.703], ["O", 0.9393, 0.8072, 0.6393], ["O", 0.3272, 0.0121, 0.523], ["O", 0.3348, 0.3266, 0.3521], ["O", 0.5938, 0.0601, 0.3304], ["O", 0.8742, 0.424, 0.3], ["O", 0.5504, 0.4511, 0.4354], ["O", 0.5776, 0.9432, 0.5373], ["O", 0.0577, 0.0932, 0.4599], ["O", 0.8477, 0.9573, 0.5888], ["O", 0.3155, 0.144, 0.8408], ["O", 0.0361, 0.5882, 0.4925], ["O", 0.9831, 0.1842, 0.5512], ["O", 0.406, 0.6032, 0.3486], ["Ti", 0.1185, 0.2704, 0.4986], ["O", 0.1734, 0.2794, 0.7402], ["O", 0.1608, 0.3155, 0.634], ["H", 0.9326, 0.5163, 0.2851], ["H", 0.6527, 0.9309, 0.2648], ["H", 0.4026, 0.0999, 0.2067], ["H", 0.6082, 0.9613, 0.2089], ["H", 0.4709, 0.0138, 0.8606], ["H", 0.6147, 0.1334, 0.8754], ["H", 0.3767, 0.6735, 0.8706], ["H", 0.474, 0.8385, 0.8775]]}, "structure_after_r2scan": {"lattice_angstrom": [[10.97, 0.0, 0.0], [-5.485, 9.5, 0.0], [0.0, 0.0, 24.652]], "sites_fractional": [["W", 0.2087, 0.744, 0.0476], ["S", 0.8756, 0.4105, 0.9844], ["S", 0.8759, 0.4115, 0.1119], ["W", 0.376, 0.0778, 0.0475], ["S", 0.0419, 0.7438, 0.984], ["S", 0.0423, 0.744, 0.1113], ["W", 0.2092, 0.2446, 0.0478], ["S", 0.876, 0.912, 0.9843], ["S", 0.8759, 0.9096, 0.1118], ["W", 0.3754, 0.5774, 0.0476], ["S", 0.0419, 0.2437, 0.9844], ["S", 0.0438, 0.2451, 0.1121], ["W", 0.5419, 0.911, 0.0479], ["S", 0.2081, 0.5767, 0.9841], ["S", 0.2094, 0.578, 0.1114], ["W", 0.5423, 0.4111, 0.0471], ["S", 0.2085, 0.0775, 0.984], ["S", 0.2094, 0.0776, 0.1112], ["W", 0.7093, 0.7444, 0.0477], ["S", 0.3752, 0.4107, 0.9837], ["S", 0.3763, 0.4112, 0.1111], ["W", 0.877, 0.0777, 0.0489], ["S", 0.5425, 0.7448, 0.984], ["S", 0.5421, 0.744, 0.1112], ["W", 0.7093, 0.2449, 0.0484], ["S", 0.375, 0.911, 0.9842], ["S", 0.3744, 0.9102, 0.1112], ["W", 0.8756, 0.5774, 0.0477], ["S", 0.5434, 0.2437, 0.9836], ["S", 0.5419, 0.2457, 0.111], ["W", 0.0422, 0.9104, 0.0477], ["S", 0.7096, 0.5781, 0.9838], ["S", 0.7085, 0.5773, 0.1111], ["W", 0.0422, 0.4106, 0.0481], ["S", 0.7123, 0.079, 0.9861], ["S", 0.7085, 0.0772, 0.1121], ["O", 0.5699, 0.9002, 0.2396], ["O", 0.624, 0.6738, 0.6755], ["O", 0.569, 0.0197, 0.8839], ["Ti", 0.9594, 0.1343, 0.7677], ["Ti", 0.6839, 0.0668, 0.7037], ["Ti", 0.8592, 0.365, 0.6587], ["Ti", 0.8024, 0.3725, 0.3703], ["O", 0.8691, 0.528, 0.6648], ["O", 0.4416, 0.4181, 0.6275], ["Ti", 0.4099, 0.3074, 0.5601], ["O", 0.5541, 0.6575, 0.4385], ["O", 0.3492, 0.6878, 0.4959], ["O", 0.1948, 0.8826, 0.6585], ["Ti", 0.7718, 0.0301, 0.5342], ["O", 0.8206, 0.653, 0.5019], ["Ti", 0.3538, 0.725, 0.3656], ["O", 0.0597, 0.4448, 0.6813], ["O", 0.9976, 0.3415, 0.4709], ["O", 0.4888, 0.0739, 0.2171], ["O", 0.3456, 0.0655, 0.3091], ["Ti", 0.1834, 0.006, 0.4777], ["O", 0.6565, 0.475, 0.7276], ["Ti", 0.0404, 0.9128, 0.693], ["Ti", 0.1469, 0.4311, 0.7498], ["O", 0.3858, 0.2191, 0.7147], ["O", 0.3444, 0.4964, 0.7109], ["O", 0.773, 0.2863, 0.7265], ["Ti", 0.9546, 0.6856, 0.4435], ["O", 0.5306, 0.2614, 0.5272], ["O", 0.5, 0.8542, 0.4118], ["Ti", 0.3138, 0.7463, 0.7887], ["O", 0.6459, 0.7376, 0.5345], ["O", 0.246, 0.2113, 0.5227], ["Ti", 0.269, 0.1311, 0.3561], ["O", 0.6533, 0.262, 0.6336], ["O", 0.9506, 0.4086, 0.5852], ["Ti", 0.213, 0.9721, 0.5949], ["O", 0.8393, 0.5103, 0.8151], ["O", 0.8401, 0.1571, 0.6531], ["Ti", 0.353, 0.804, 0.6395], ["Ti", 0.6842, 0.0361, 0.3898], ["Ti", 0.5407, 0.6073, 0.6021], ["O", 0.7151, 0.6014, 0.5991], ["O", 0.3302, 0.801, 0.3053], ["Ti", 0.7686, 0.6186, 0.6783], ["Ti", 0.9266, 0.9656, 0.3986], ["Ti", 0.4887, 0.7075, 0.7083], ["O", 0.8144, 0.2212, 0.3939], ["O", 0.0205, 0.8158, 0.8514], ["O", 0.3164, 0.7309, 0.7077], ["O", 0.149, 0.9809, 0.7577], ["O", 0.8692, 0.7883, 0.4138], ["Ti", 0.4832, 0.1593, 0.66], ["O", 0.4267, 0.9925, 0.6099], ["Ti", 0.6279, 0.5861, 0.4857], ["Ti", 0.1114, 0.998, 0.829], ["O", 0.7481, 0.3716, 0.4616], ["Ti", 0.8559, 0.7832, 0.5682], ["O", 0.1013, 0.0379, 0.6299], ["O", 0.5454, 0.0895, 0.4585], ["O", 0.9059, 0.5651, 0.3893], ["O", 0.9837, 0.3052, 0.7841], ["O", 0.9011, 0.7449, 0.7349], ["Ti", 0.8776, 0.3751, 0.5094], ["Ti", 0.1398, 0.4852, 0.6069], ["O", 0.3456, 0.1653, 0.6126], ["O", 0.241, 0.5489, 0.8025], ["O", 0.1936, 0.6208, 0.4048], ["O", 0.3318, 0.1306, 0.4272], ["Ti", 0.985, 0.1208, 0.6286], ["O", 0.568, 0.8914, 0.6725], ["O", 0.9895, 0.0646, 0.8287], ["O", 0.6096, 0.296, 0.3712], ["Ti", 0.3947, 0.463, 0.3979], ["O", 0.3707, 0.7676, 0.8693], ["O", 0.1887, 0.4401, 0.5416], ["O", 0.5124, 0.0739, 0.7169], ["Ti", 0.448, 0.9862, 0.2839], ["O", 0.1992, 0.6737, 0.6013], ["O", 0.4976, 0.7581, 0.7756], ["O", 0.4789, 0.4906, 0.5346], ["Ti", 0.1718, 0.5452, 0.4717], ["Ti", 0.707, 0.3768, 0.7717], ["O", 0.0535, 0.8937, 0.5418], ["O", 0.079, 0.0283, 0.3533], ["O", 0.2447, 0.4093, 0.443], ["O", 0.3541, 0.9316, 0.7964], ["O", 0.739, 0.1842, 0.5358], ["O", 0.7561, 0.9768, 0.4643], ["O", 0.1182, 0.6825, 0.7761], ["O", 0.1276, 0.8504, 0.4388], ["Ti", 0.5506, 0.2617, 0.4398], ["Ti", 0.5286, 0.7909, 0.4799], ["Ti", 0.386, 0.107, 0.7807], ["O", 0.7887, 0.9703, 0.3585], ["Ti", 0.9695, 0.6885, 0.7961], ["Ti", 0.5241, 0.0777, 0.5312], ["O", 0.4163, 0.667, 0.6206], ["O", 0.5593, 0.2381, 0.8077], ["O", 0.7599, 0.0417, 0.7618], ["Ti", 0.3004, 0.3237, 0.6859], ["O", 0.9518, 0.023, 0.7014], ["O", 0.9204, 0.7842, 0.6372], ["O", 0.3145, 0.998, 0.5244], ["O", 0.3382, 0.3194, 0.3505], ["O", 0.5908, 0.0477, 0.3316], ["O", 0.8501, 0.3857, 0.3001], ["O", 0.5246, 0.4232, 0.4402], ["O", 0.5676, 0.9284, 0.5384], ["O", 0.0524, 0.0835, 0.4567], ["O", 0.8344, 0.9396, 0.5864], ["O", 0.2935, 0.1223, 0.8414], ["O", 0.0224, 0.5748, 0.4927], ["O", 0.9745, 0.1695, 0.5501], ["O", 0.4011, 0.5947, 0.3503], ["Ti", 0.1132, 0.2582, 0.4972], ["O", 0.1574, 0.2587, 0.7408], ["O", 0.152, 0.2965, 0.6339], ["H", 0.889, 0.4649, 0.2757], ["H", 0.6501, 0.9134, 0.2603], ["H", 0.4628, 0.145, 0.2111], ["H", 0.6086, 0.959, 0.2076], ["H", 0.5273, 0.0744, 0.8725], ["H", 0.6505, 0.0533, 0.8607], ["H", 0.3889, 0.6935, 0.8794], ["H", 0.4584, 0.862, 0.8764]]}, "definitions": "The barrier for holes is the channel's valence edge less the insulator's, and that for electrons is the insulator's conduction edge less the channel's. By our own rule, the glass's valence edge passes over one filled level for every 20 anions, which in oxides usually puts it 0.2 to 0.7 eV under the highest, and with nitrogen can put it further. Its conduction edge passes over up to as many empty levels that are spread over fewer than ten atoms.", "run_times": ["r²SCAN and HSE06 on the channel in our DFT code, 2 runs (3 to 12 atoms): 22 to 28 s each on 16 vCPUs (AMD EPYC, Intel Xeon).", "melt, quench and vibrations of the glass with PET-MAD, 6 runs (105 atoms): 1,273 to 3,228 s each on 4 vCPUs (AMD EPYC, Intel Xeon).", "r²SCAN relaxation of the glass in our DFT code, 6 runs (105 atoms): 143 to 1,404 s each on 16 vCPUs (AMD EPYC, Intel Xeon).", "levels of the glass in our DFT code, once with HSE06 and twice with dielectric-dependent PBE0, 6 runs (105 atoms): 282 to 732 s each on 16 vCPUs (AMD EPYC).", "melt and quench of the film with PET-MAD, 16 runs (126 atoms): 887 to 2,590 s each on 4 vCPUs (AMD EPYC, Intel Xeon).", "relaxation of the sheet on the film with PET-MAD and D3, 16 runs (162 atoms): 383 to 640 s each on 4 vCPUs (AMD EPYC).", "r²SCAN+rVV10 relaxation of the stack in our DFT code, 16 runs (162 atoms): 61 to 363 s each on 16 vCPUs (AMD EPYC, Intel Xeon)."]}